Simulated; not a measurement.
{"formula": "Na3LiPb2O6", "space_group": "C2/m", "property": "Bader charges", "method": {"name": "r²SCAN, with Bader's analysis of the density", "program": "our DFT code", "known_error": "In our tests on over 100 crystals, our DFT code's and VASP's mean charges of an element differed by 0.01 e in the median, and by about 0.3 e at most, in perchlorates, where our DFT code's match a calculation with all the electrons."}, "notes": ["A Bader charge is not an oxidation state: in a salt it's usually smaller, and in an alloy it also counts how the atoms share the space.", "Our own script averages the atoms' charges, and gives any maximum of the density on a bond between two like atoms of a non-metal or metalloid to those atoms.", "The values leave out spin–orbit coupling.", "The remaining notes are on the crystal's structure and ground state.", "The gap in r²SCAN is typically 20 to 30% too narrow, by our tests."], "values": {"mean_charges_e": {"Na": 0.87, "Li": 0.91, "Pb": 2.04, "O": -1.27}, "mean_basin_volumes_Å3": {"Na": 8.0, "Li": 3.4, "Pb": 13.9, "O": 15.7}}, "structure": {"cell": {"a": 5.627, "b": 9.75, "c": 5.76, "beta": 108.86}, "sites": [["Na", "2a", 0, 0, 0], ["Na", "4g", 0, 0.3418, 0], ["Li", "2d", 0, 0.5, 0.5], ["Pb", "4h", 0, 0.1672, 0.5], ["O", "4i", 0.2281, 0, 0.7188], ["O", "8j", 0.2466, 0.3272, 0.7205]], "relaxed_in": "r²SCAN", "starting_structure": "a calculated one from the Open Quantum Materials Database"}, "ground_state": {"method": "r²SCAN", "program": "our DFT code", "energy_above_hull_meV_per_atom": 0, "magnetic_order": "none"}, "run_times": {"this_property": ["Our DFT code, r²SCAN single point with Bader charges (12 atoms, 294 k-points): 30 s on 4 vCPUs (Intel Xeon)."]}}